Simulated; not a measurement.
{"title": "PCl₃(g) → PCl₂* + Cl*, at an adatom and the nearest rest atom (bare Ge and bare Ge) on Ge(111)-2×2 with adatoms", "sort": "dissociative adsorption", "process": "epitaxy on Ge from the vapour, or its doping, pretreatment or contamination", "equation": "PCl₃(g) → PCl₂* + Cl*", "surface": "Ge(111)-2×2 with adatoms: one adatom over a second-layer atom (the T4 site) and one rest atom in each 2×2 unit, as a model of the clean face's larger reconstruction. It is clean. The site is an adatom and the nearest rest atom (Ge and Ge), which are bare. In the equation, * marks a group on the surface.", "molecules": ["phosphorus trichloride"], "series": [{"series": "dissociative adsorption, as the reaction changes (crystal: Ge; face: (111)-2×2 with adatoms; cover of the other sites: none; at an adatom and the nearest rest atom (bare Ge and bare Ge))", "what_changes": "the reaction", "here": "PCl₃(g) → PCl₂* + Cl*"}, {"series": "dissociative adsorption, as the crystal changes (reaction: PCl₃(g) → PCl₂* + Cl*; face: (111)-2×2 with adatoms; cover of the other sites: none; site: an adatom and the nearest rest atom)", "what_changes": "the crystal", "here": "Ge, at an adatom and the nearest rest atom (bare Ge and bare Ge)"}], "method": {"slab": "The slab has 8 atomic layers, and was built at the bulk's r²SCAN+rVV10 lattice constants. Its lowest two layers are held, as is the underside's ending of H. The top's reconstruction and cover were chosen, and weren't tested against others. For this record DFT relaxed all but the 36 held atoms of the slab's 111 (Ge₉₉H₁₂), in a periodic cell of 13.86 by 13.86 Å at 60° (1.66 nm²) that is 30 Å high.", "dft": "Plane-wave PAW DFT in our DFT code, with a cutoff of 510 eV (around which the plane waves fade out), a 2×2 mesh of k-points shifted from Γ by 0.5 and 0.5 of a step, Gaussian smearing of 0.02 eV and a dipole correction. Each gas is one molecule in a box, at the same cutoff. Structures were converged on r²SCAN+rVV10's own forces, to 0.03 eV/Å unless a doubt says otherwise, by our optimiser, in which a learned potential only chooses the next point. Each energy is then a single point with a search for lower electronic states, magnetic ones included. The values in HSE06-D3(BJ), rev-vdW-DF2 and RPBE are such single points on r²SCAN+rVV10's structures, and not those methods' own minima or saddles. RPBE has no dispersion term, so can put a state that dispersion binds, as it does a large adsorbed molecule, far too high.", "search": "Paths were searched with the potential PET-MAD (PET-MAD-S 1.6, learned from r²SCAN without spin), with D3(BJ) added. From 4 choices of reacting atoms it relaxed 125 poses with the bonds half made, tried to climb from 18 of them to saddles, and drove the bonds from 10 other starts, and found 4 paths, repeats included. The choices were of these sorts: PCl₂ goes to the Ge adatom and Cl to the Ge rest atom; PCl₂ goes to the Ge rest atom and Cl to the Ge adatom. 2 of the lowest paths were then tried in DFT. The record gives one that runs downhill from the gas if there is one, and otherwise the lowest, preferring those without side reactions. Each saddle has a negative curvature in DFT, and was followed down on both sides. A lower path, or another reaction altogether, may exist. Any barrier between the gas and the path's start wasn't searched for in DFT.", "zero_point_terms": "They are harmonic, from the vibrations of 15 atoms at and around the reacting bonds, with all the others held. Each is for r²SCAN+rVV10's own states, and needn't suit a method whose value is between others.", "warnings": "The optimiser's points go through the program's interface for dynamics, which can warn of a trajectory's energy whenever the search jumps to an unrelated structure. A real change of electronic state at a given structure shows against its single point, and is then listed as a doubt."}, "known_errors": ["This sort of step missed our check against measurements. Against 3 measured activation energies of hydrides' and HCl's sticking on Si(001) and Ge(001), with zero-point terms added and the lowest of our mechanisms for each, r²SCAN+rVV10 was off by 0.33 eV on average (98% of their mean size), and too low in each. On the same structures the error was 0.26 eV (77%) in HSE06-D3(BJ), 0.21 eV (62%) in rev-vdW-DF2, 0.19 eV (57%) in RPBE. An apparent activation energy of sticking is only a rough measure of the saddle's energy from the gas.", "In 94 random steps of this kind, a second search with two to four times the tries found a path more than 0.1 eV lower, or one with no barrier, in 6, where barriers averaged 1.0 eV. Six slower ones hadn't ended, and neither search can find a mechanism that wasn't among its routes.", "On our structures, mostly of non-metals, VASP's single points repeated 133 of r²SCAN+rVV10's barriers to 0.008 eV on average (1% of their mean size), and 159 reaction energies to 0.012 eV (1%). A finer k-mesh moved such values by under 0.01 eV on average (under 1%), and by 0.17 eV at most.", "Energies are electronic ones, extrapolated to no smearing, with no zero-point, thermal or entropy terms and no spin–orbit coupling. They hold for this slab and coverage, and the slab's size wasn't varied for this case."], "doubts": ["Some of these results are doubtful; see the notes after them."], "reacting_bonds": {"site_and_mechanism": "PCl₂ goes to the Ge adatom and Cl to the Ge rest atom", "bonds_to_form": ["P112–Ge110", "Cl113–Ge3"], "bonds_to_break": ["P112–Cl113"], "bonds_free_to_break_or_stay": ["Ge110–Ge4"]}, "outcome": "One saddle was found on the path.", "values": [{"quantity": "barrier"}, {"quantity": "saddle's energy from the gas"}, {"quantity": "reverse barrier"}, {"quantity": "largest rise"}, {"quantity": "adsorption energy", "definition": "The energy of the adsorbed complex less that of the reactants apart. It's negative where the gas binds, before it reacts. Only places near the reacting sites were searched.", "eV": {"r²SCAN+rVV10": -0.59, "HSE06-D3(BJ)": -0.79, "rev-vdW-DF2": -0.57, "RPBE": 0.27}, "agreement": "The slab's 3 methods with dispersion agree on the sign, and span 0.22 eV, or 37% of r²SCAN+rVV10's value. RPBE, without dispersion, has the opposite sign to r²SCAN+rVV10.", "zero_point_term_to_add_eV": {"r²SCAN+rVV10": 0.01}}, {"quantity": "reaction energy", "definition": "The energy of the path's end less that of the reactants apart. It's negative where the step releases energy. The product is the minimum in which this path ends, and may not be the lowest.", "eV": {"r²SCAN+rVV10": -1.64, "HSE06-D3(BJ)": -1.86, "rev-vdW-DF2": -1.32, "RPBE": -0.84}, "agreement": "The slab's 3 methods with dispersion agree on the sign, and span 0.54 eV, or 33% of r²SCAN+rVV10's value. RPBE, without dispersion, has the same sign as r²SCAN+rVV10.", "zero_point_term_to_add_eV": {"r²SCAN+rVV10": 0.03}}, {"quantity": "reaction energy to the lowest product found", "definition": "The same equation's energy, to the lowest product of a separate search over sites and conformers, which a learned potential proposed and DFT relaxed. No path to that product was calculated. This case's series take this value. Its route or site, before it relaxed: PCl₂ goes to the Ge rest atom and Cl to the Ge adatom. In it Ge3 is bonded to P112, Ge15, Ge14 and Ge17; Ge4 is bonded to Ge16, Ge13, Ge18 and Ge110; Ge110 is bonded to Cl113, Ge4, Ge6, Ge2 and Ge16; P112 is bonded to Cl114, Cl115 and Ge3; Cl113 is bonded to Ge110. It's the lower of the two in r²SCAN+rVV10, but in RPBE the product of the plain reaction energy lies lower.", "eV": {"r²SCAN+rVV10": -1.72, "HSE06-D3(BJ)": -1.97, "rev-vdW-DF2": -1.39, "RPBE": -0.7}, "agreement": "The slab's 3 methods with dispersion agree on the sign, and span 0.58 eV, or 34% of r²SCAN+rVV10's value. RPBE, without dispersion, has the same sign as r²SCAN+rVV10."}], "states": {"about": "All of these are r²SCAN+rVV10's, unless a key names another method. An atom's number is its place in the cell, and a bonded neighbour is any atom within about 1.3 times the sum of the covalent radii, which at a saddle can be a mere contact. Energies count from the surface before the step, with any arriving gas far away. An imaginary wavenumber is from DFT's curvature along a direction that the optimiser's model gave, so its size is a lower limit. Bader's charges are left out where their basins were doubtful, and on a slab with covalent bonds between like atoms, where their signs can mislead. Löwdin's are on another scale, and are too positive by the electrons that their orbitals miss, as their mean shows. A slab's gap and edges are those of the whole thin slab at its k-points, surface states and underside included, so they aren't the material's own. Those points omit Γ, so they can overstate even the slab's gap, and serve only to compare states. Where a molecule has no bound empty level, its LUMO is a state of its box. The dipole is the whole cell's, and is positive where its positive end is on top.", "in_order": [{"state": "the surface before the step", "is": "a minimum", "lengths_Å": {"Ge110–Ge4": 2.63}, "bonded_neighbours_Å": {"Ge3": "Ge14 2.48, Ge17 2.48, Ge15 2.48", "Ge4": "Ge16 2.49, Ge13 2.50, Ge18 2.50, Ge110 2.63", "Ge110": "Ge16 2.59, Ge2 2.62, Ge4 2.63, Ge6 2.63"}, "loewdin_charges_e": {"Ge3": -0.09, "Ge4": 0.03, "Ge110": 0.11, "mean of all atoms": 0.03}, "gap_eV": {"r²SCAN+rVV10": 0.6, "HSE06-D3(BJ)": 0.87}, "band_edges_from_the_vacuum_eV": {"r²SCAN+rVV10": {"highest_filled": -4.81, "lowest_empty": -4.21}, "HSE06-D3(BJ)": {"highest_filled": -4.88, "lowest_empty": -4.01}}, "dipole_e_Å": -0.26}, {"state": "the arriving gas", "is": "a molecule of PCl₃", "lengths_Å": {"P112–Cl113": 2.06}, "bonded_neighbours_Å": {"P112": "Cl113 2.06, Cl114 2.06, Cl115 2.06", "Cl113": "P112 2.06"}, "loewdin_charges_e": {"P112": 0.76, "Cl113": -0.16, "mean of all atoms": 0.07}, "homo_lumo_gap_eV": {"r²SCAN+rVV10": 5.21, "HSE06-D3(BJ)": 6.04}}, {"state": "the adsorbed complex", "is": "a minimum off the path, the lowest that was found with the gas whole, which may lie at another site", "energy_eV": -0.59, "lengths_Å": {"P112–Cl113": 2.06, "P112–Ge6": 3.49, "P112–Ge7": 3.5}, "bonded_neighbours_Å": {"Ge6": "Ge16 2.49, Ge20 2.50, Ge17 2.51, Ge110 2.63", "Ge7": "Ge19 2.50, Ge17 2.50, Ge21 2.50, Ge111 2.63", "P112": "Cl115 2.06, Cl114 2.06, Cl113 2.06", "Cl113": "P112 2.06"}, "loewdin_charges_e": {"Ge6": 0.0, "Ge7": 0.0, "P112": 0.74, "Cl113": -0.15, "mean of all atoms": 0.03}, "gap_eV": {"r²SCAN+rVV10": 0.57, "HSE06-D3(BJ)": 0.83}, "dipole_e_Å": -0.36}, {"state": "the path's start", "is": "a minimum", "energy_eV": -0.41, "lengths_Å": {"P112–Ge110": 3.77, "Cl113–Ge3": 3.62, "P112–Cl113": 2.06, "Ge110–Ge4": 2.63}}, {"state": "the saddle", "is": "a saddle", "energy_eV": 0.1, "lengths_Å": {"P112–Ge110": 2.56, "Cl113–Ge3": 2.64, "P112–Cl113": 2.25, "Ge110–Ge4": 2.66}, "angles_deg": {"Cl113–P112–Ge110": 93, "Ge4–Ge110–P112": 155, "P112–Cl113–Ge3": 148}, "imaginary_wavenumber_per_cm": 164, "bonded_neighbours_Å": {"Ge3": "Ge15 2.46, Ge14 2.46, Ge17 2.46, Cl113 2.64", "Ge4": "Ge16 2.48, Ge13 2.50, Ge18 2.51, Ge110 2.66", "Ge110": "P112 2.56, Ge2 2.60, Ge6 2.61, Ge4 2.66, Ge16 2.74", "P112": "Cl115 2.04, Cl114 2.06, Cl113 2.25, Ge110 2.56", "Cl113": "P112 2.25, Ge3 2.64"}, "loewdin_charges_e": {"Ge3": -0.01, "Ge4": 0.04, "Ge110": 0.04, "P112": 0.71, "Cl113": -0.16, "mean of all atoms": 0.03}, "gap_eV": {"r²SCAN+rVV10": 0.56, "HSE06-D3(BJ)": 0.83}, "dipole_e_Å": -0.26}, {"state": "the path's end", "is": "a minimum", "energy_eV": -1.64, "lengths_Å": {"P112–Ge110": 2.41, "Cl113–Ge3": 2.2, "P112–Cl113": 5.17, "Ge110–Ge4": 2.6}, "bonded_neighbours_Å": {"Ge3": "Cl113 2.20, Ge14 2.43, Ge17 2.43, Ge15 2.43", "Ge4": "Ge16 2.47, Ge13 2.51, Ge18 2.51, Ge110 2.60", "Ge110": "P112 2.41, Ge6 2.60, Ge2 2.60, Ge4 2.60, Ge16 2.86", "P112": "Cl115 2.07, Cl114 2.07, Ge110 2.41", "Cl113": "Ge3 2.20"}, "loewdin_charges_e": {"Ge3": 0.31, "Ge4": -0.01, "Ge110": 0.13, "P112": 0.48, "Cl113": -0.28, "mean of all atoms": 0.03}, "gap_eV": {"r²SCAN+rVV10": 0.53, "HSE06-D3(BJ)": 0.8}, "dipole_e_Å": -0.49}]}, "structures": {"about": "Positions in Å of the reacting groups and the atoms that hold them, with the vacuum along +z. The slab is periodic in its plane, so two bonded atoms may be printed a cell apart. The minima and saddles are r²SCAN+rVV10's.", "the path's start": "Ge2 9.29 0.10 18.02; Ge3 5.75 2.01 18.75; Ge4 12.59 2.00 18.02; Ge6 9.28 3.92 18.03; Ge13 13.76 -0.14 17.50; Ge14 6.84 0.15 17.52; Ge15 3.62 2.01 17.49; Ge16 10.38 2.01 16.87; Ge17 6.83 3.86 17.50; Ge18 13.77 4.15 17.50; Ge110 10.40 2.00 19.46; P112 9.15 -0.55 21.94; Cl113 7.36 0.40 21.57; Cl114 8.89 -1.13 23.90; Cl115 8.82 -2.35 20.97", "the saddle": "Ge2 9.34 0.16 18.07; Ge3 5.75 2.00 18.53; Ge4 12.58 2.00 17.99; Ge6 9.34 3.85 18.08; Ge13 13.76 -0.15 17.51; Ge14 6.90 0.10 17.49; Ge15 3.53 2.01 17.48; Ge16 10.39 2.01 16.82; Ge17 6.90 3.91 17.50; Ge18 13.76 4.15 17.51; Ge110 10.43 2.00 19.56; P112 9.15 1.66 21.75; Cl113 7.14 1.87 20.77; Cl114 9.45 2.70 23.50; Cl115 9.31 -0.30 22.31", "the path's end": "Ge2 9.39 0.18 18.12; Ge3 5.77 2.00 18.12; Ge4 12.49 2.00 18.11; Ge6 9.38 3.83 18.12; Ge13 13.71 -0.11 17.54; Ge14 6.97 -0.01 17.46; Ge15 3.44 2.01 17.45; Ge16 10.39 2.00 16.80; Ge17 6.97 4.01 17.46; Ge18 13.72 4.12 17.54; Ge110 10.40 2.01 19.66; P112 10.65 1.98 22.05; Cl113 5.77 1.99 20.32; Cl114 12.02 3.53 22.07; Cl115 11.87 0.31 22.05"}, "notes_on_the_results": {"doubts": ["One of the potential's lowest adsorbed complexes reacted as DFT relaxed it, by this step or another, so there may be a way with no barrier, or a deeper well before the saddle."]}, "run_times": ["relaxations with the learned potential PET-MAD and D3(BJ) (111 atoms): 57 s on 8 vCPUs (AMD EPYC).", "search for the step's paths with the learned potential PET-MAD and D3(BJ) (115 atoms): 1,561 s on 16 vCPUs (Intel Xeon).", "r²SCAN+rVV10 relaxation in our DFT code, with the learned potential PET-MAD choosing the steps, 7 runs (111 to 115 atoms): 97 to 735 s each on 16 vCPUs (AMD EPYC, Intel Xeon).", "r²SCAN+rVV10 single point in our DFT code, with a search for lower electronic states, 10 runs (111 to 115 atoms): 331 to 904 s each on 16 vCPUs (AMD EPYC, AMD EPYC 9755, Intel Xeon).", "r²SCAN+rVV10 relaxation of a molecule in our DFT code, with the learned potential PET-MAD choosing the steps (4 atoms): 27 s on 8 vCPUs (AMD EPYC).", "r²SCAN+rVV10 single point of a molecule in our DFT code, with a search for lower electronic states (4 atoms): 20 s on 8 vCPUs (AMD EPYC).", "r²SCAN+rVV10 search for saddles and their ends in our DFT code, with the learned potential PET-MAD choosing the steps (115 atoms): 2,758 s on 16 vCPUs (AMD EPYC).", "search for the lowest product with the learned potential PET-MAD and D3(BJ) (115 atoms): 176 s on 16 vCPUs (Intel Xeon).", "rev-vdW-DF2 single point in our DFT code, with a search for lower electronic states, 2 runs (111 to 115 atoms): 307 to 1,041 s each on 16 vCPUs (AMD EPYC, Intel Xeon).", "RPBE single point in our DFT code, with a search for lower electronic states, 2 runs (111 to 115 atoms): 260 to 694 s each on 16 vCPUs (AMD EPYC, AMD EPYC 9755).", "HSE06-D3(BJ) single point in our DFT code, with a search for lower electronic states (115 atoms): 39 s on one H100.", "rev-vdW-DF2 single point of a molecule in our DFT code, with a search for lower electronic states (4 atoms): 22 s on 8 vCPUs (AMD EPYC).", "RPBE single point of a molecule in our DFT code, with a search for lower electronic states (4 atoms): 11 s on 8 vCPUs (AMD EPYC).", "HSE06-D3(BJ) single point of a molecule in our DFT code, with a search for lower electronic states (4 atoms): 25 s on 8 vCPUs (AMD EPYC).", "HSE06-D3(BJ) single point in our DFT code, with a search for lower electronic states (111 atoms): 1,882 s on 32 vCPUs (Intel Xeon).", "rev-vdW-DF2 single points on 3 structures in our DFT code, with a search for lower electronic states (115 atoms): 1,331 s on 16 vCPUs (AMD EPYC).", "RPBE single points on 3 structures in our DFT code, with a search for lower electronic states (115 atoms): 1,258 s on 16 vCPUs (Intel Xeon).", "HSE06-D3(BJ) single points on 3 structures in our DFT code, with a search for lower electronic states (115 atoms): 117 s on one H100.", "r²SCAN+rVV10 force constants by finite differences in our DFT code, 4 runs (111 to 115 atoms): 2,016 to 6,050 s each on 16 vCPUs (AMD EPYC, Intel Xeon).", "r²SCAN+rVV10 force constants by finite differences in our DFT code (4 atoms): 93 s on 8 vCPUs (AMD EPYC)."]}